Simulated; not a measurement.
{"formula": "Fe4GaSb12", "space_group": "Im-3", "property": "magnetic moments under pressure", "method": {"name": "r²SCAN, from cells of slightly less and more volume with the shape and atoms relaxed, at 0 K", "program": "dft", "known_error": "In our tests of r²SCAN on three strongly magnetic metals, the net moment's fall with pressure was within 12% of the measured one in two of them, but three times too small in YFe₂, and in 29 crystals whose d ln m/d ln V was 1 or more, another meta-GGA found no magnetic order in half, and typically differed by a factor of two in the rest."}, "notes": ["The values leave out spin–orbit coupling.", "The remaining notes are on the crystal's structure and ground state.", "r²SCAN puts the magnetic metals Cr, Fe and Co too low in energy beside many of their compounds, so one that has been made can seem unstable, most of all where that element is among its competing phases.", "r²SCAN can give a metal moments that are too large, or that the real one lacks, and can choose the wrong order."], "values": {"log_moment_slope_with_log_volume": 2.77, "hydrostatic_bulk_modulus_GPa": 73.8}, "structure": {"cell": {"a": 9.217}, "sites": [["Fe", "8c", 0.25, 0.25, 0.25], ["Ga", "2a", 0, 0, 0], ["Sb", "24g", 0, 0.158, 0.337]], "relaxed_in": "r²SCAN", "starting_structure": "a calculated one from the Alexandria database"}, "ground_state": {"method": "r²SCAN", "program": "dft", "energy_above_hull_meV_per_atom": 103, "magnetic_order": "antiferromagnetic"}, "notes_on_the_results": {"notes": ["With 2% less and more volume (steps of 0.02 in ln V), and the shape and atoms relaxed, in the same magnetic order, the pressure changes by +1.56 and −1.39 GPa, which is a bulk modulus of 73.8 GPa.", "The integral of the spin density's size, which is 0.48 μB per atom, changes by −5.35% when squeezed and by +5.71% when stretched, so d ln m/d ln V is 2.77."]}, "run_times": {"this_property": ["r²SCAN relaxation in a fixed cell, 3 runs (34 atoms, 128 k-points, spin-polarised): from 41 s (1 step) to 52 s (3 steps) on 16 vCPUs, summing to 2.3 min."]}}